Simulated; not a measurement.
{"formula": "Pb2Zr3S8", "space_group": "C2/m", "property": "spin–orbit splittings at the band edges", "method": {"name": "r²SCAN with spin–orbit coupling", "program": "dft", "known_error": "In our tests on 11 semiconductors with no atom heavier than tellurium, r²SCAN's split-off energies were typically 5% under the measured ones (in Carrier and Wei, arXiv:cond-mat/0403409), while its gaps are usually too narrow, and its spin splittings have had only one test against measurement (Sakano et al., arXiv:1205.3005)."}, "notes": ["The bands, and so the gap, were made self-consistent with spin–orbit coupling, with no atom moved.", "The crystal has an inversion, which with time reversal keeps every level twofold, so no band's spins are split.", "Coordinates of k are in the reciprocal axes of the conventional cell."], "caution": "The crystal's structure or ground state is in some doubt; see the notes after the results.", "values": {"r²SCAN_gap_without_the_coupling_eV": 1.26, "r²SCAN_gap_with_the_coupling_eV": 1.21, "valence_top_at": "near k = (1, 0.32, 0)", "conduction_bottom_at": "Γ", "valence_spin_splitting_meV": 0, "valence_spin_splitting_coefficient_α_eV_Å": 0, "conduction_spin_splitting_meV": 0, "conduction_spin_splitting_coefficient_α_eV_Å": 0}, "structure": {"cell": {"a": 14.096, "b": 7.501, "c": 6.518, "beta": 108.08}, "sites": [["Pb", "4i", 0.2667, 0, 0.8384], ["Zr", "2a", 0, 0, 0], ["Zr", "4h", 0, 0.2609, 0.5], ["S", "4i", 0.1045, 0, 0.3988], ["S", "4i", 0.3855, 0, 0.5468], ["S", "8j", 0.108, 0.2354, 0.8976]], "relaxed_in": "r²SCAN+rVV10", "starting_structure": "a calculated one from the Alexandria database"}, "ground_state": {"method": "r²SCAN+rVV10", "program": "dft", "energy_above_hull_meV_per_atom": 35, "magnetic_order": "none"}, "notes_on_the_results": {"notes": ["Without the coupling, neither edge is a threefold level that lies clear of the other bands, so no split-off energy is given.", "The remaining notes are on the crystal's structure and ground state.", "Spin–orbit coupling narrows the gap in r²SCAN+rVV10 little, if at all. In our tests on such compounds of Pb, Bi or Po, that gap was typically 20 to 30% narrower than HSE06's, which may itself be too wide."]}, "run_times": {"this_property": ["r²SCAN single point (13 atoms, 32 k-points): 9 s on 4 vCPUs (Intel Xeon).", "r²SCAN single point (13 atoms, 135 k-points): 8 s on 16 vCPUs (AMD EPYC).", "r²SCAN single point with band energies (13 atoms, 32 k-points, bands at 92 k-points): 11 s on 16 vCPUs (AMD EPYC).", "r²SCAN single point with band energies, 4 runs (13 atoms, 32 k-points): from 11 s (bands at 10 k-points) to 20 s (bands at 36 k-points) on 4 vCPUs, summing to 65 s.", "r²SCAN+SOC single point with band energies (13 atoms, 32 k-points, with a search for the band edges over many further k-points): 15 s on 16 vCPUs (AMD EPYC).", "Together these used 14 vCPU-minutes."]}}